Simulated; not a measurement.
{"formula": "SrV6O11", "space_group": "Cmcm", "property": "shifts of the vibrations at Γ with pressure", "method": {"name": "harmonic modes at Γ, from force constants by displacements in r²SCAN+U, in cells with 2% less and more volume, with the shape and atoms relaxed, in the same magnetic order", "program": "The DFT code, with our own scripts for the modes and their slopes", "known_error": "In our only test on a metal, Sb, the slope was nearly twice the measured one, while in 14 insulators without moments, half of 62 measured slopes, all under 10 cm⁻¹ per GPa, were met within 0.4."}, "notes": ["A Grüneisen parameter is −d ln ν/d ln V, and a slope is that times the frequency over the bulk modulus, both at zero pressure and 0 K.", "A line whose frequency is imaginary or zero is given no shift.", "In our tests, two codes' Grüneisen parameters differed by up to 0.15 for lines above 170 cm⁻¹, and mostly by up to 0.4 for those from 90 to 150, and none under 90 was compared. For a line near 90 cm⁻¹ that pressure softens fast, they were −5.9 and −4.4.", "A negative frequency is an imaginary one.", "The k-points can move a metal's low modes far: in our tests a denser mesh raised one by half in one metal, and made a large imaginary one real in another.", "Wavevectors q are in the reciprocal axes of the conventional cell. After ≡ comes the shortest equivalent one.", "The remaining notes are on the crystal's structure and ground state.", "r²SCAN+U can choose the wrong magnetic order, or give one to a crystal that really has none.", "With a U, an order of the d orbitals can distort a crystal far more than it really does."], "caution": "Some of these results are doubtful; see the notes after them.", "structure": {"cell": {"a": 5.739, "b": 10.213, "c": 13.028}, "sites": [["Sr", "4c", 0, 0.166, 0.25], ["V", "4a", 0, 0, 0], ["V", "4c", 0, 0.8314, 0.25], ["V", "8d", 0.25, 0.25, 0], ["V", "8f", 0, 0.4972, 0.6445], ["O", "4c", 0, 0.6601, 0.25], ["O", "8f", 0, 0.1683, 0.5914], ["O", "8f", 0, 0.3236, 0.0811], ["O", "8g", 0.2282, 0.4267, 0.25], ["O", "16h", 0.2401, 0.0884, 0.0817]], "relaxed_in": "r²SCAN+U (U = 1 eV on V)", "starting_structure": "a calculated one from the Materials Project"}, "values": {"highest_mode_slope_cm-1_per_GPa": null, "highest_mode_gruneisen_parameter": null, "least_gruneisen_parameter_of_modes_from_50_cm-1": null, "modes": [{"frequency_cm-1": -644, "symmetry": "B1g", "allowed_in": "Raman", "gruneisen_parameter": null, "slope_cm-1_per_GPa": null, "kinetic_energy_and_motion": "O 100%; stretches V–O"}, {"frequency_cm-1": -613, "symmetry": "B2g", "allowed_in": "Raman", "gruneisen_parameter": null, "slope_cm-1_per_GPa": null, "kinetic_energy_and_motion": "O 100%; stretches V–O"}, {"frequency_cm-1": -311, "symmetry": "B2u", "allowed_in": "infrared", "gruneisen_parameter": null, "slope_cm-1_per_GPa": null, "kinetic_energy_and_motion": "V 73%, O 27%"}, {"frequency_cm-1": -309, "symmetry": "B1u", "allowed_in": "infrared", "gruneisen_parameter": null, "slope_cm-1_per_GPa": null, "kinetic_energy_and_motion": "V 73%, O 27%"}, {"frequency_cm-1": 87, "symmetry": "Ag", "allowed_in": "Raman", "gruneisen_parameter": null, "slope_cm-1_per_GPa": null, "kinetic_energy_and_motion": "Sr 93%"}, {"frequency_cm-1": 88, "symmetry": "Au", "allowed_in": "neither Raman nor infrared", "gruneisen_parameter": null, "slope_cm-1_per_GPa": null, "kinetic_energy_and_motion": "V 68%, O 32%"}, {"frequency_cm-1": 93, "symmetry": "B1g", "allowed_in": "Raman", "gruneisen_parameter": null, "slope_cm-1_per_GPa": null, "kinetic_energy_and_motion": "Sr 84%"}, {"frequency_cm-1": 97, "symmetry": "B2u", "allowed_in": "infrared", "gruneisen_parameter": null, "slope_cm-1_per_GPa": null, "kinetic_energy_and_motion": "Sr 81%"}, {"frequency_cm-1": 98, "symmetry": "B1u", "allowed_in": "infrared", "gruneisen_parameter": null, "slope_cm-1_per_GPa": null, "kinetic_energy_and_motion": "V 61%, O 30%"}, {"frequency_cm-1": 105, "symmetry": "B3u", "allowed_in": "infrared", "gruneisen_parameter": null, "slope_cm-1_per_GPa": null, "kinetic_energy_and_motion": "Sr 71%, O 17%"}, {"frequency_cm-1": 112, "symmetry": "B1u", "allowed_in": "infrared", "gruneisen_parameter": null, "slope_cm-1_per_GPa": null, "kinetic_energy_and_motion": "Sr 71%, V 18%"}, {"frequency_cm-1": 113, "symmetry": "B3g", "allowed_in": "Raman", "gruneisen_parameter": null, "slope_cm-1_per_GPa": null, "kinetic_energy_and_motion": "Sr 96%"}, {"frequency_cm-1": 152, "symmetry": "B3u", "allowed_in": "infrared", "gruneisen_parameter": null, "slope_cm-1_per_GPa": null, "kinetic_energy_and_motion": "O 59%, V 39%"}, {"frequency_cm-1": 155, "symmetry": "B1g", "allowed_in": "Raman", "gruneisen_parameter": null, "slope_cm-1_per_GPa": null, "kinetic_energy_and_motion": "O 84%"}, {"frequency_cm-1": 165, "symmetry": "Ag", "allowed_in": "Raman", "gruneisen_parameter": null, "slope_cm-1_per_GPa": null, "kinetic_energy_and_motion": "V 54%, O 42%"}, {"frequency_cm-1": 174, "symmetry": "Au", "allowed_in": "neither Raman nor infrared", "gruneisen_parameter": null, "slope_cm-1_per_GPa": null, "kinetic_energy_and_motion": "V 91%"}, {"frequency_cm-1": 174, "symmetry": "B3u", "allowed_in": "infrared", "gruneisen_parameter": null, "slope_cm-1_per_GPa": null, "kinetic_energy_and_motion": "V 72%, O 28%"}, {"frequency_cm-1": 176, "symmetry": "B1u", "allowed_in": "infrared", "gruneisen_parameter": null, "slope_cm-1_per_GPa": null, "kinetic_energy_and_motion": "V 93%"}, {"frequency_cm-1": 179, "symmetry": "B2u", "allowed_in": "infrared", "gruneisen_parameter": null, "slope_cm-1_per_GPa": null, "kinetic_energy_and_motion": "V 60%, O 40%"}, {"frequency_cm-1": 182, "symmetry": "B3u", "allowed_in": "infrared", "gruneisen_parameter": null, "slope_cm-1_per_GPa": null, "kinetic_energy_and_motion": "V 68%, O 26%"}, {"frequency_cm-1": 182, "symmetry": "B1g", "allowed_in": "Raman", "gruneisen_parameter": null, "slope_cm-1_per_GPa": null, "kinetic_energy_and_motion": "O 72%, V 23%"}, {"frequency_cm-1": 185, "symmetry": "B3g", "allowed_in": "Raman", "gruneisen_parameter": null, "slope_cm-1_per_GPa": null, "kinetic_energy_and_motion": "V 86%"}, {"frequency_cm-1": 194, "symmetry": "B2u", "allowed_in": "infrared", "gruneisen_parameter": null, "slope_cm-1_per_GPa": null, "kinetic_energy_and_motion": "V 68%, O 32%"}, {"frequency_cm-1": 197, "symmetry": "Au", "allowed_in": "neither Raman nor infrared", "gruneisen_parameter": null, "slope_cm-1_per_GPa": null, "kinetic_energy_and_motion": "V 89%"}, {"frequency_cm-1": 204, "symmetry": "B1g", "allowed_in": "Raman", "gruneisen_parameter": null, "slope_cm-1_per_GPa": null, "kinetic_energy_and_motion": "O 73%, V 20%"}, {"frequency_cm-1": 205, "symmetry": "B1u", "allowed_in": "infrared", "gruneisen_parameter": null, "slope_cm-1_per_GPa": null, "kinetic_energy_and_motion": "V 60%, O 39%"}, {"frequency_cm-1": 207, "symmetry": "B2g", "allowed_in": "Raman", "gruneisen_parameter": null, "slope_cm-1_per_GPa": null, "kinetic_energy_and_motion": "V 51%, O 49%"}, {"frequency_cm-1": 210, "symmetry": "B3u", "allowed_in": "infrared", "gruneisen_parameter": null, "slope_cm-1_per_GPa": null, "kinetic_energy_and_motion": "O 73%, V 24%"}, {"frequency_cm-1": 213, "symmetry": "B3g", "allowed_in": "Raman", "gruneisen_parameter": null, "slope_cm-1_per_GPa": null, "kinetic_energy_and_motion": "V 62%, O 38%"}, {"frequency_cm-1": 214, "symmetry": "Au", "allowed_in": "neither Raman nor infrared", "gruneisen_parameter": null, "slope_cm-1_per_GPa": null, "kinetic_energy_and_motion": "V 93%"}, {"frequency_cm-1": 217, "symmetry": "B3g", "allowed_in": "Raman", "gruneisen_parameter": null, "slope_cm-1_per_GPa": null, "kinetic_energy_and_motion": "V 80%, O 20%"}, {"frequency_cm-1": 220, "symmetry": "B3u", "allowed_in": "infrared", "gruneisen_parameter": null, "slope_cm-1_per_GPa": null, "kinetic_energy_and_motion": "V 84%, O 16%"}, {"frequency_cm-1": 226, "symmetry": "B1u", "allowed_in": "infrared", "gruneisen_parameter": null, "slope_cm-1_per_GPa": null, "kinetic_energy_and_motion": "V 89%"}, {"frequency_cm-1": 234, "symmetry": "Ag", "allowed_in": "Raman", "gruneisen_parameter": null, "slope_cm-1_per_GPa": null, "kinetic_energy_and_motion": "O 89%"}, {"frequency_cm-1": 252, "symmetry": "Au", "allowed_in": "neither Raman nor infrared", "gruneisen_parameter": null, "slope_cm-1_per_GPa": null, "kinetic_energy_and_motion": "O 79%, V 21%"}, {"frequency_cm-1": 258, "symmetry": "B1u", "allowed_in": "infrared", "gruneisen_parameter": null, "slope_cm-1_per_GPa": null, "kinetic_energy_and_motion": "V 68%, O 32%"}, {"frequency_cm-1": 259, "symmetry": "B3u", "allowed_in": "infrared", "gruneisen_parameter": null, "slope_cm-1_per_GPa": null, "kinetic_energy_and_motion": "O 83%, V 17%"}, {"frequency_cm-1": 259, "symmetry": "B2u", "allowed_in": "infrared", "gruneisen_parameter": null, "slope_cm-1_per_GPa": null, "kinetic_energy_and_motion": "V 83%, O 17%"}, {"frequency_cm-1": 265, "symmetry": "B2u", "allowed_in": "infrared", "gruneisen_parameter": null, "slope_cm-1_per_GPa": null, "kinetic_energy_and_motion": "O 52%, V 48%"}, {"frequency_cm-1": 281, "symmetry": "B1g", "allowed_in": "Raman", "gruneisen_parameter": null, "slope_cm-1_per_GPa": null, "kinetic_energy_and_motion": "O 71%, V 28%"}, {"frequency_cm-1": 289, "symmetry": "B3u", "allowed_in": "infrared", "gruneisen_parameter": null, "slope_cm-1_per_GPa": null, "kinetic_energy_and_motion": "V 75%, O 24%"}, {"frequency_cm-1": 291, "symmetry": "B2u", "allowed_in": "infrared", "gruneisen_parameter": null, "slope_cm-1_per_GPa": null, "kinetic_energy_and_motion": "V 54%, O 46%"}, {"frequency_cm-1": 293, "symmetry": "B1u", "allowed_in": "infrared", "gruneisen_parameter": null, "slope_cm-1_per_GPa": null, "kinetic_energy_and_motion": "O 55%, V 45%"}, {"frequency_cm-1": 305, "symmetry": "B2g", "allowed_in": "Raman", "gruneisen_parameter": null, "slope_cm-1_per_GPa": null, "kinetic_energy_and_motion": "O 62%, V 38%"}, {"frequency_cm-1": 315, "symmetry": "Ag", "allowed_in": "Raman", "gruneisen_parameter": null, "slope_cm-1_per_GPa": null, "kinetic_energy_and_motion": "V 81%, O 18%"}, {"frequency_cm-1": 321, "symmetry": "B3g", "allowed_in": "Raman", "gruneisen_parameter": null, "slope_cm-1_per_GPa": null, "kinetic_energy_and_motion": "O 58%, V 42%"}, {"frequency_cm-1": 321, "symmetry": "B2u", "allowed_in": "infrared", "gruneisen_parameter": null, "slope_cm-1_per_GPa": null, "kinetic_energy_and_motion": "V 78%, O 22%"}, {"frequency_cm-1": 333, "symmetry": "B1g", "allowed_in": "Raman", "gruneisen_parameter": null, "slope_cm-1_per_GPa": null, "kinetic_energy_and_motion": "V 63%, O 37%"}, {"frequency_cm-1": 343, "symmetry": "Ag", "allowed_in": "Raman", "gruneisen_parameter": null, "slope_cm-1_per_GPa": null, "kinetic_energy_and_motion": "V 68%, O 32%"}, {"frequency_cm-1": 349, "symmetry": "B2u", "allowed_in": "infrared", "gruneisen_parameter": null, "slope_cm-1_per_GPa": null, "kinetic_energy_and_motion": "O 60%, V 39%"}, {"frequency_cm-1": 350, "symmetry": "B1u", "allowed_in": "infrared", "gruneisen_parameter": null, "slope_cm-1_per_GPa": null, "kinetic_energy_and_motion": "O 51%, V 49%"}, {"frequency_cm-1": 363, "symmetry": "B2g", "allowed_in": "Raman", "gruneisen_parameter": null, "slope_cm-1_per_GPa": null, "kinetic_energy_and_motion": "O 97%"}, {"frequency_cm-1": 365, "symmetry": "B1u", "allowed_in": "infrared", "gruneisen_parameter": null, "slope_cm-1_per_GPa": null, "kinetic_energy_and_motion": "O 77%, V 23%"}, {"frequency_cm-1": 367, "symmetry": "B3g", "allowed_in": "Raman", "gruneisen_parameter": null, "slope_cm-1_per_GPa": null, "kinetic_energy_and_motion": "O 97%"}, {"frequency_cm-1": 380, "symmetry": "Au", "allowed_in": "neither Raman nor infrared", "gruneisen_parameter": null, "slope_cm-1_per_GPa": null, "kinetic_energy_and_motion": "O 91%; stretches V–O"}, {"frequency_cm-1": 381, "symmetry": "B2u", "allowed_in": "infrared", "gruneisen_parameter": null, "slope_cm-1_per_GPa": null, "kinetic_energy_and_motion": "O 57%, V 43%"}, {"frequency_cm-1": 383, "symmetry": "B3g", "allowed_in": "Raman", "gruneisen_parameter": null, "slope_cm-1_per_GPa": null, "kinetic_energy_and_motion": "O 87%; stretches V–O"}, {"frequency_cm-1": 384, "symmetry": "B1g", "allowed_in": "Raman", "gruneisen_parameter": null, "slope_cm-1_per_GPa": null, "kinetic_energy_and_motion": "O 90%"}, {"frequency_cm-1": 388, "symmetry": "B3u", "allowed_in": "infrared", "gruneisen_parameter": null, "slope_cm-1_per_GPa": null, "kinetic_energy_and_motion": "V 63%, O 37%; stretches V–O"}, {"frequency_cm-1": 391, "symmetry": "Ag", "allowed_in": "Raman", "gruneisen_parameter": null, "slope_cm-1_per_GPa": null, "kinetic_energy_and_motion": "O 66%, V 33%"}, {"frequency_cm-1": 393, "symmetry": "B1u", "allowed_in": "infrared", "gruneisen_parameter": null, "slope_cm-1_per_GPa": null, "kinetic_energy_and_motion": "O 79%, V 21%"}, {"frequency_cm-1": 406, "symmetry": "Au", "allowed_in": "neither Raman nor infrared", "gruneisen_parameter": null, "slope_cm-1_per_GPa": null, "kinetic_energy_and_motion": "V 86%"}, {"frequency_cm-1": 418, "symmetry": "B2g", "allowed_in": "Raman", "gruneisen_parameter": null, "slope_cm-1_per_GPa": null, "kinetic_energy_and_motion": "O 100%"}, {"frequency_cm-1": 421, "symmetry": "B3u", "allowed_in": "infrared", "gruneisen_parameter": null, "slope_cm-1_per_GPa": null, "kinetic_energy_and_motion": "O 79%, V 21%; stretches V–O"}, {"frequency_cm-1": 423, "symmetry": "B3g", "allowed_in": "Raman", "gruneisen_parameter": null, "slope_cm-1_per_GPa": null, "kinetic_energy_and_motion": "O 100%"}, {"frequency_cm-1": 427, "symmetry": "Au", "allowed_in": "neither Raman nor infrared", "gruneisen_parameter": null, "slope_cm-1_per_GPa": null, "kinetic_energy_and_motion": "O 90%; stretches V–O"}, {"frequency_cm-1": 437, "symmetry": "B1u", "allowed_in": "infrared", "gruneisen_parameter": null, "slope_cm-1_per_GPa": null, "kinetic_energy_and_motion": "V 50%, O 50%; stretches V–O"}, {"frequency_cm-1": 440, "symmetry": "Ag", "allowed_in": "Raman", "gruneisen_parameter": null, "slope_cm-1_per_GPa": null, "kinetic_energy_and_motion": "O 96%"}, {"frequency_cm-1": 441, "symmetry": "B2u", "allowed_in": "infrared", "gruneisen_parameter": null, "slope_cm-1_per_GPa": null, "kinetic_energy_and_motion": "O 55%, V 45%; stretches V–O"}, {"frequency_cm-1": 442, "symmetry": "Ag", "allowed_in": "Raman", "gruneisen_parameter": null, "slope_cm-1_per_GPa": null, "kinetic_energy_and_motion": "O 94%"}, {"frequency_cm-1": 446, "symmetry": "B3g", "allowed_in": "Raman", "gruneisen_parameter": null, "slope_cm-1_per_GPa": null, "kinetic_energy_and_motion": "O 100%; stretches V–O"}, {"frequency_cm-1": 456, "symmetry": "B2g", "allowed_in": "Raman", "gruneisen_parameter": null, "slope_cm-1_per_GPa": null, "kinetic_energy_and_motion": "O 100%; stretches V–O"}, {"frequency_cm-1": 458, "symmetry": "B1g", "allowed_in": "Raman", "gruneisen_parameter": null, "slope_cm-1_per_GPa": null, "kinetic_energy_and_motion": "O 95%; stretches V–O"}, {"frequency_cm-1": 458, "symmetry": "Au", "allowed_in": "neither Raman nor infrared", "gruneisen_parameter": null, "slope_cm-1_per_GPa": null, "kinetic_energy_and_motion": "O 86%; stretches V–O"}, {"frequency_cm-1": 464, "symmetry": "B1u", "allowed_in": "infrared", "gruneisen_parameter": null, "slope_cm-1_per_GPa": null, "kinetic_energy_and_motion": "O 78%, V 22%; stretches V–O"}, {"frequency_cm-1": 466, "symmetry": "B2u", "allowed_in": "infrared", "gruneisen_parameter": null, "slope_cm-1_per_GPa": null, "kinetic_energy_and_motion": "O 61%, V 39%; stretches V–O"}, {"frequency_cm-1": 469, "symmetry": "B3u", "allowed_in": "infrared", "gruneisen_parameter": null, "slope_cm-1_per_GPa": null, "kinetic_energy_and_motion": "O 82%, V 18%; stretches V–O"}, {"frequency_cm-1": 484, "symmetry": "B3g", "allowed_in": "Raman", "gruneisen_parameter": null, "slope_cm-1_per_GPa": null, "kinetic_energy_and_motion": "O 97%; stretches V–O"}, {"frequency_cm-1": 491, "symmetry": "B1g", "allowed_in": "Raman", "gruneisen_parameter": null, "slope_cm-1_per_GPa": null, "kinetic_energy_and_motion": "O 85%; stretches V–O"}, {"frequency_cm-1": 495, "symmetry": "B3u", "allowed_in": "infrared", "gruneisen_parameter": null, "slope_cm-1_per_GPa": null, "kinetic_energy_and_motion": "O 96%; stretches V–O"}, {"frequency_cm-1": 496, "symmetry": "Ag", "allowed_in": "Raman", "gruneisen_parameter": null, "slope_cm-1_per_GPa": null, "kinetic_energy_and_motion": "O 100%; stretches V–O"}, {"frequency_cm-1": 501, "symmetry": "Au", "allowed_in": "neither Raman nor infrared", "gruneisen_parameter": null, "slope_cm-1_per_GPa": null, "kinetic_energy_and_motion": "O 96%; stretches V–O"}, {"frequency_cm-1": 503, "symmetry": "B2u", "allowed_in": "infrared", "gruneisen_parameter": null, "slope_cm-1_per_GPa": null, "kinetic_energy_and_motion": "O 92%; stretches V–O"}, {"frequency_cm-1": 504, "symmetry": "B1u", "allowed_in": "infrared", "gruneisen_parameter": null, "slope_cm-1_per_GPa": null, "kinetic_energy_and_motion": "O 94%; stretches V–O"}, {"frequency_cm-1": 508, "symmetry": "B3u", "allowed_in": "infrared", "gruneisen_parameter": null, "slope_cm-1_per_GPa": null, "kinetic_energy_and_motion": "O 63%, V 37%; stretches V–O"}, {"frequency_cm-1": 520, "symmetry": "B1u", "allowed_in": "infrared", "gruneisen_parameter": null, "slope_cm-1_per_GPa": null, "kinetic_energy_and_motion": "O 76%, V 24%; stretches V–O"}, {"frequency_cm-1": 529, "symmetry": "B3g", "allowed_in": "Raman", "gruneisen_parameter": null, "slope_cm-1_per_GPa": null, "kinetic_energy_and_motion": "O 97%; stretches V–O"}, {"frequency_cm-1": 531, "symmetry": "B2u", "allowed_in": "infrared", "gruneisen_parameter": null, "slope_cm-1_per_GPa": null, "kinetic_energy_and_motion": "O 84%, V 16%; stretches V–O"}, {"frequency_cm-1": 535, "symmetry": "Ag", "allowed_in": "Raman", "gruneisen_parameter": null, "slope_cm-1_per_GPa": null, "kinetic_energy_and_motion": "O 96%; stretches V–O"}, {"frequency_cm-1": 574, "symmetry": "B2g", "allowed_in": "Raman", "gruneisen_parameter": null, "slope_cm-1_per_GPa": null, "kinetic_energy_and_motion": "O 93%; stretches V–O"}, {"frequency_cm-1": 575, "symmetry": "Au", "allowed_in": "neither Raman nor infrared", "gruneisen_parameter": null, "slope_cm-1_per_GPa": null, "kinetic_energy_and_motion": "O 86%; stretches V–O"}, {"frequency_cm-1": 577, "symmetry": "B3u", "allowed_in": "infrared", "gruneisen_parameter": null, "slope_cm-1_per_GPa": null, "kinetic_energy_and_motion": "O 86%; stretches V–O"}, {"frequency_cm-1": 580, "symmetry": "B1g", "allowed_in": "Raman", "gruneisen_parameter": null, "slope_cm-1_per_GPa": null, "kinetic_energy_and_motion": "O 90%; stretches V–O"}, {"frequency_cm-1": 587, "symmetry": "B1u", "allowed_in": "infrared", "gruneisen_parameter": null, "slope_cm-1_per_GPa": null, "kinetic_energy_and_motion": "O 75%, V 25%; stretches V–O"}, {"frequency_cm-1": 594, "symmetry": "B2u", "allowed_in": "infrared", "gruneisen_parameter": null, "slope_cm-1_per_GPa": null, "kinetic_energy_and_motion": "O 67%, V 33%; stretches V–O"}, {"frequency_cm-1": 597, "symmetry": "Ag", "allowed_in": "Raman", "gruneisen_parameter": null, "slope_cm-1_per_GPa": null, "kinetic_energy_and_motion": "O 99%; stretches V–O"}, {"frequency_cm-1": 601, "symmetry": "B3g", "allowed_in": "Raman", "gruneisen_parameter": null, "slope_cm-1_per_GPa": null, "kinetic_energy_and_motion": "O 99%; stretches V–O"}, {"frequency_cm-1": 618, "symmetry": "B1u", "allowed_in": "infrared", "gruneisen_parameter": null, "slope_cm-1_per_GPa": null, "kinetic_energy_and_motion": "O 82%, V 18%; stretches V–O"}, {"frequency_cm-1": 634, "symmetry": "B2u", "allowed_in": "infrared", "gruneisen_parameter": null, "slope_cm-1_per_GPa": null, "kinetic_energy_and_motion": "O 84%, V 16%; stretches V–O"}, {"frequency_cm-1": 662, "symmetry": "Ag", "allowed_in": "Raman", "gruneisen_parameter": null, "slope_cm-1_per_GPa": null, "kinetic_energy_and_motion": "O 94%; stretches V–O"}, {"frequency_cm-1": 672, "symmetry": "B3g", "allowed_in": "Raman", "gruneisen_parameter": null, "slope_cm-1_per_GPa": null, "kinetic_energy_and_motion": "O 97%; stretches V–O"}, {"frequency_cm-1": 683, "symmetry": "B2u", "allowed_in": "infrared", "gruneisen_parameter": null, "slope_cm-1_per_GPa": null, "kinetic_energy_and_motion": "O 73%, V 27%; stretches V–O"}, {"frequency_cm-1": 688, "symmetry": "Ag", "allowed_in": "Raman", "gruneisen_parameter": null, "slope_cm-1_per_GPa": null, "kinetic_energy_and_motion": "O 76%, V 24%; stretches V–O"}, {"frequency_cm-1": 710, "symmetry": "Ag", "allowed_in": "Raman", "gruneisen_parameter": null, "slope_cm-1_per_GPa": null, "kinetic_energy_and_motion": "O 95%; stretches V–O"}, {"frequency_cm-1": 719, "symmetry": "B2u", "allowed_in": "infrared", "gruneisen_parameter": null, "slope_cm-1_per_GPa": null, "kinetic_energy_and_motion": "O 92%; stretches V–O"}], "bulk_modulus_GPa": 197, "percent_change_of_axes_for_1_percent_of_volume": {"a": 0.27, "b": 0.33, "c": 0.4}}, "ground_state": {"method": "r²SCAN+U", "program": "dft", "energy_above_hull_meV_per_atom": 6, "magnetic_order": "ferrimagnetic", "kind_of_order_is_decided_in_this_method": false}, "notes_on_the_results": {"notes": ["In frozen waves, with the same functional and other k-points, the mode nearest to the one at 644i cm⁻¹ lies at 509i, so that frequency is doubtful.", "In frozen waves, with the same functional and other k-points, the mode nearest to the one at 613i cm⁻¹ lies at 509i, so that frequency is doubtful.", "In frozen waves, with the same functional and other k-points, the mode nearest to the one at 311i cm⁻¹ lies at 245i, so that frequency is doubtful.", "In frozen waves, with the same functional and other k-points, the mode nearest to the one at 309i cm⁻¹ lies at 245i, so that frequency is doubtful.", "If it's really a metal, free electrons largely hide the infrared lines.", "An imaginary frequency means that in r²SCAN+U the crystal would distort along that vibration. Moving the atoms along the vibration at 644i cm⁻¹ would lower the space group to P2_1/m.", "No shift counts as a value, since the structure is unstable as calculated.", "Its harmonic spectrum, by frozen waves, has a mode of 587i cm⁻¹ at the zone-boundary point q = (1, 0, 0) ≡ (0, 1, 0), so the crystal may distort at 0 K, and all of this is for the undistorted structure. r²SCAN can invent an imaginary mode in a magnetic metal: in our test it gave a stable ferromagnet (hcp Co) a large one, in two programs.", "The remaining notes are on the crystal's structure and ground state.", "The crystal's relaxation began in space group P6_3/mmc with 36 atoms in the primitive cell, and didn't keep that symmetry.", "Learned potentials relaxed some other structures of this formula and put them higher, and DFT didn't calculate them, so one may still be lower.", "The magnetic order is undecided, since the lowest states are too close to rank with confidence.", "The crystal comes out as a metal with its U, which suits insulators: a U favours moments, and an order of charges or orbitals that would open a gap can be missed."]}, "run_times": {"this_property": ["r²SCAN+U relaxation in a fixed cell, 6 runs (36 atoms, 240 k-points, spin-polarised): from 81 s (2 steps) to 4.6 min (8 steps) on 16 vCPUs (AMD EPYC), summing to 19 min.", "r²SCAN+U finite-difference Γ-point phonons with their ground state, 2 runs (36 atoms, 240 k-points, spin-polarised): 2.1 to 2.2 h each on 32 vCPUs (AMD EPYC).", "r²SCAN+U finite-difference Γ-point phonons with their ground state (36 atoms, 240 k-points, spin-polarised): 5.1 h on 16 vCPUs (AMD EPYC).", "Together these used 225 vCPU-hours."]}}